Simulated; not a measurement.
{"formula": "La3In2Ga2", "space_group": "C2/m", "property": "plasma frequency and Fermi velocity", "method": {"name": "r²SCAN", "program": "The DFT code and BoltzTraP2 26.3.1", "known_error": "In our tests on 28 metals, its plasma frequencies missed the measured ones by 13% in the median and were mostly too high, most of all in the magnets Fe and FeSn, at 1.7 and 2.6 times the measured."}, "notes": ["BoltzTraP2 interpolated the bands from 765 irreducible k-points. The sums over the Fermi surface are at 300 K, without spin–orbit coupling. The plasma frequency is Drude's, unscreened. All electrons are taken to have one mean free path λ, which isn't calculated. Correlations that make electrons heavier are left out.", "These are the figures of the magnetic order that is given, and can change much with that order."], "caution": "The crystal's structure or ground state is in some doubt; see the notes after the results.", "values": {"plasma_frequency_eV": 2.68, "rms_fermi_velocity_1e5_m_per_s": 3.58, "resistivity_times_mean_free_path_1e-16_ohm_m2": 26.3, "lowest_plasma_frequency_eV": 2.16, "highest_plasma_frequency_eV": 3.31, "resistivity_times_mean_free_path_along_best_axis_1e-16_ohm_m2": 18.9, "resistivity_times_mean_free_path_along_worst_axis_1e-16_ohm_m2": 36.1, "spin_polarisation_of_current_percent": 9}, "structure": {"cell": {"a": 12.107, "b": 4.246, "c": 8.654, "beta": 114.59}, "sites": [["La", "2a", 0, 0, 0], ["La", "4i", 0.1926, 0, 0.6539], ["In", "4i", 0.4692, 0, 0.6653], ["Ga", "4i", 0.311, 0, 0.0555]], "relaxed_in": "r²SCAN", "starting_structure": "a calculated one from the Alexandria database"}, "ground_state": {"method": "r²SCAN", "program": "dft", "energy_above_hull_meV_per_atom": 44, "magnetic_order": "ferromagnetic", "kind_of_order_is_decided_in_this_method": false}, "notes_on_the_results": {"notes": ["The plasma frequency is 3.31 eV along b, 2.44 at 19° from a and 2.16 at 19° from the normal to the ab plane, with a root mean square of 2.68.", "The resistivity times λ is 18.9 × 10⁻¹⁶ Ω m² along b, 29.9 at 19° from a and 36.1 at 19° from the normal to the ab plane, with a harmonic mean of 26.3.", "The mean plasma frequency is 1.98 eV for the majority spin and 1.81 eV for the minority spin, which add in squares. In these sums the two spins have 0.35 and 0.28 states per eV and atom, with root-mean-square velocities of 3.54 and 3.63 × 10⁵ m/s. With one relaxation time, the current's spin polarisation is 9%, in favour of the majority spin.", "The remaining notes are on the crystal's structure and ground state.", "The magnetic order is undecided, since the lowest states are too close to rank with confidence. DFT often gives a metal weak moments that the real one lacks, so this one's may not be real."]}, "run_times": {"this_property": ["r²SCAN single point with band energies, 5 runs (7 atoms, 480 k-points, spin-polarised): from 34 s (bands at 119 k-points) to 57 s (bands at 765 k-points) on 16 vCPUs (AMD EPYC), summing to 3.8 min.", "BoltzTraP2, band interpolation and Boltzmann transport, 3 runs (7 atoms, 10 bands): from 3 s (119 irreducible k-points) to 5 s (765 irreducible k-points) on 4 vCPUs (Intel Xeon), summing to 12 s.", "Together these used 62 vCPU-minutes."]}}